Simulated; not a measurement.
{"formula": "Na3Tl(NO3)4", "space_group": "R32", "property": "effective masses", "method": {"name": "r²SCAN without spin–orbit coupling or phonons, as the bare bands' conductivity masses, averaged over each edge's carriers at 300 K", "program": "The DFT code and BoltzTraP2 26.3.1"}, "notes": ["A carrier's mass is the harmonic mean over directions.", "The distance to the next band is the least at one k-point, among the states within 0.1 eV of the edge.", "A density-of-states mass gives the effective density of states at 300 K, and can lie under the conductivity mass where a band isn't parabolic.", "Spin–orbit coupling on its heavy atoms can change the masses markedly.", "Values are capped at 50 mₑ. A heavier mass is only rough, and the interpolation's noise can make it far too light.", "Coordinates of k are in the reciprocal axes of the conventional cell.", "The remaining notes are on the crystal's structure and ground state.", "The gap in r²SCAN is typically 20 to 30% too narrow, by our tests."], "caution": "Some of these results are doubtful; see the notes after them.", "structure": {"cell": {"a": 10.423, "c": 8.771}, "sites": [["Na", "9d", 0.5347, 0, 0], ["Tl", "3a", 0, 0, 0], ["N", "3b", 0, 0, 0.5], ["N", "9e", 0.467, 0, 0.5], ["O", "9e", 0.5876, 0, 0.5], ["O", "9e", 0.8798, 0, 0.5], ["O", "18f", 0.0158, 0.2163, 0.8054]], "relaxed_in": "r²SCAN", "starting_structure": "a calculated one from the Alexandria database"}, "values": {"electron_mass_mₑ": 6.2, "electron_masses_by_direction_mₑ": {"in the ab plane": 4.9, "along c": 13}, "electron_density_of_states_mass_mₑ": 11, "effective_density_of_conduction_states_at_300_K_per_cm3": 8.9e+20, "conduction_bottom_at": "zone-boundary point k = (0.5, 0.5, 0)", "distance_to_the_next_conduction_band_eV": 0.0, "hole_mass_mₑ": 15, "hole_masses_by_direction_mₑ": {"in the ab plane": 11, "along c": "over 50"}, "hole_density_of_states_mass_mₑ": 12, "effective_density_of_valence_states_at_300_K_per_cm3": 1e+21, "valence_top_at": "zone-boundary point k = (0, 1, 0.5)", "distance_to_the_next_valence_band_eV": 0.06}, "ground_state": {"method": "r²SCAN", "program": "dft", "energy_above_hull_meV_per_atom": 17, "magnetic_order": "none"}, "notes_on_the_results": {"notes": ["Holes, whose edge lies at the zone-boundary point k = (0, 1, 0.5): 10.8 mₑ in the ab plane and 74 along c, with a harmonic mean of 15.1. Their density-of-states mass, with all bands and valleys, is 11.9 mₑ. At the edge's own wavevector, the next band lies 0.28 eV lower. Among the states within 0.1 eV of the edge, that vertical distance falls to about 0.06 eV.", "HSE06 puts the valence top at zone-boundary point k = (0.5, 0.5, 0), so the holes' masses may differ from these."], "on_the_method": {"known_error": "We have no test on bands as narrow as its electrons' and holes', whose masses depend strongly on the functional, and whose real carriers often hop as small polarons."}}, "run_times": {"this_property": ["r²SCAN single point with band energies (20 atoms, 54 k-points, bands at 29 k-points): 23 s on 4 vCPUs (Intel Xeon).", "r²SCAN single point with band energies, 4 runs (20 atoms, 54 k-points): from 8 s (bands at 109 k-points) to 63 s (bands at 320 k-points) on 16 vCPUs, summing to 95 s.", "BoltzTraP2, band interpolation and Boltzmann transport (20 atoms, 7 bands, 279 irreducible k-points): 4 s on 4 vCPUs (Intel Xeon).", "Together these used 27 vCPU-minutes."]}}